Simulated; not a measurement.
{"material": "amorphous SiO₂/largely crystalline HfO₂ with an oxide layer of 75% Sr and 25% Ho", "family": "dipole layers between amorphous silica and largely crystalline hafnia", "design": {"dopant": "Sr", "codopant": "Ho", "share": 25}, "added_cations_1e14_per_cm2": {"Ho": 1.81, "Sr": 5.44}, "method": "Learned potentials made this structure. NEP89 quenched the two films, and PET-MAD relaxed them, and then, with every mass set to 25 u, melted the middle of the stack at 5000 K, held it at 3200 K for 4.5 ps, cooled it to 1400 K in 9 ps and then to 100 K, and relaxed it. r²SCAN in our DFT code at 500 eV (PAW, Γ point, dipole correction) then relaxed it for up to 12 steps, towards 0.12 eV/Å. Atoms tagged 0 stayed where the potentials put them, and those tagged 2 moved as one body. The undoped stacks' and crystalline oxides' values were calculated beforehand in our DFT code, with the same PAW files. A threshold shift is the vacuum step of a blank, which is the same stack with a layer of HfO₂, less this stack's. The learned potential is poor for open 4f shells, so it melted Y in place of Ho, and only the DFT relaxation tells the two apart. There Ho is trivalent, with its 4f electrons held in the core, so their levels are left out of the gap.", "check_against_measurements": "This method missed its check: for six elements, differences between mean shifts were 0.32 V off, where 0.25 was allowed and predicting no change gives 0.44. That supports a large change's direction, and not its size. The other quantities are unchecked. No measured shift was compared for Ho. Measured with Sr alone, in other stacks: the most negative of five caps of unknown dose (Kirsch et al., Applied Physics Letters, 2008), whose shifts were 0.25 to 0.6 V in size (Sivasubramani et al., VLSI Symposium 2007).", "limits": "There is no silicon channel, gate metal or fixed charge, and the layer was put at the interface by hand. The potentials have no explicit long-range electrostatics. PET-MAD's energies favour large dipoles more than r²SCAN's do, so it probably exaggerates differences between layers. The slab's free faces can set its gap. The melt's height is fixed by an assumed volume for each oxide, which the added thickness mostly repeats.", "note": "This is one small glass. Its step scatters from glass to glass by 0.6 to 1.2 V, depending on the layer, so only the mean of many is a prediction. A state's shares are as our DFT code divides it among the atoms, and another division would give other shares.", "caution": "Some of these results are doubtful; see the notes after them.", "zero_of_the_shifts": "The blank only adds HfO₂ to HfO₂, which should shift nothing, yet its vacuum step lies 0.26 ± 0.05 V from that of the stack with no layer, for an unknown cause. So the zero of these shifts is unsure by about that much, and those from the blank were mostly more negative than the measured ones.", "threshold_shift_of_all_cells_V": {"mean": -0.954, "standard_error": 0.081, "cells": 128, "mean_from_the_stack_with_no_layer": -0.689}, "r2SCAN": {"vacuum_step_hafnia_less_silica_eV": 0.714, "slab_gap_eV": 3.313, "highest_filled_state_shares": {"O": 0.96, "Si": 0.0, "Hf": 0.04, "Sr": 0.0, "Ho": 0.0}, "lowest_empty_state_shares": {"O": 0.68, "Si": 0.27, "Hf": 0.0, "Sr": 0.05, "Ho": 0.0}, "threshold_shift_V": -2.569, "largest_force_left_eV_per_angstrom": 0.075, "dopants": {"Ho": {"effective_coordination_number": 5.62, "oxygen_bond_angstrom": 2.306, "share_of_its_oxygens_on_Si": 0.27, "share_of_its_oxygens_on_Hf": 0.73}, "Sr": {"effective_coordination_number": 5.39, "oxygen_bond_angstrom": 2.534, "share_of_its_oxygens_on_Si": 0.86, "share_of_its_oxygens_on_Hf": 0.32}}, "Si_O_Si_bridges": 39, "oxygens_on_one_Si": 18, "O_O_bonds": 0}, "structure_from_the_learned_potentials": {"cell_angstrom": [10.5, 10.5, 29.0], "elements": "O O O O O O O O O O Si O O Si O Si O Si Si Si O O Si O Si Si O O O O O O O O O Si Si Si Si O O O O Si Si Si Si O O O O O O Si O Si Si Si O Si Si O O O Si O O O O O O O Hf O O Hf O O O Hf Hf O Hf O Hf Hf Hf Hf O Hf O O Hf O O O Hf Hf Hf O O O O O O O O O O O O Hf Hf O Hf Hf O O O Hf O O Hf O O O O O Hf O O O O O O Hf O O Hf O O O O Hf O O Sr O Sr Sr Ho O O O O O O Sr Sr Sr Ho", "tags": "00000010100110011001011100111000000101111111001101010010101110101011111111121122221111221121212211222221111222121122121111112121212212212211222211111111111111111", "positions_angstrom": [[5.554, 1.892, 6.214], [6.562, 4.452, 5.706], [10.26, 9.547, 7.651], [0.335, 1.472, 8.77], [4.855, 10.169, 7.578], [3.696, 0.195, 5.238], [9.457, 1.354, 12.882], [0.95, 10.071, 5.325], [2.061, 5.42, 12.515], [6.982, 8.707, 7.679], [5.445, 3.518, 6.508], [2.704, 7.484, 13.904], [3.646, 0.516, 11.808], [2.313, 3.588, 6.142], [0.058, 5.784, 7.917], [4.268, 6.525, 9.641], [2.179, 1.022, 17.423], [0.138, 5.9, 6.302], [1.889, 1.726, 8.374], [2.842, 5.841, 13.92], [4.656, 7.613, 8.484], [0.895, 4.404, 10.325], [3.516, 0.73, 16.551], [7.427, 3.717, 10.052], [2.177, 0.62, 5.698], [10.296, 10.442, 8.98], [4.937, 2.78, 11.017], [2.468, 2.872, 11.833], [7.742, 10.076, 11.878], [8.821, 9.131, 5.621], [3.919, 3.954, 6.05], [5.776, 3.847, 8.098], [0.394, 7.495, 5.953], [2.238, 0.575, 7.306], [6.264, 9.827, 5.438], [3.535, 1.898, 11.046], [7.304, 8.705, 6.066], [9.753, 8.063, 14.1], [1.114, 5.766, 9.295], [0.008, 4.069, 17.283], [8.7, 0.185, 9.484], [9.0, 5.718, 11.369], [4.003, 7.237, 11.041], [1.441, 4.097, 11.899], [7.601, 5.665, 6.148], [6.919, 4.729, 8.902], [7.805, 9.571, 10.335], [2.048, 5.102, 15.135], [7.612, 5.646, 7.771], [5.712, 5.648, 9.735], [9.173, 5.46, 5.702], [0.099, 9.38, 14.46], [2.057, 3.175, 7.689], [10.387, 9.056, 6.109], [0.652, 9.897, 10.178], [5.102, 0.3, 6.094], [6.383, 3.409, 11.419], [5.566, 8.991, 8.444], [0.533, 7.005, 10.183], [9.636, 7.136, 11.092], [7.896, 0.877, 12.824], [7.103, 7.134, 5.611], [6.478, 4.595, 12.438], [1.957, 2.213, 5.276], [10.097, 2.394, 14.028], [1.336, 4.87, 5.792], [6.222, 9.457, 9.886], [8.968, 3.194, 14.865], [0.18, 3.526, 12.836], [2.75, 5.893, 9.108], [2.937, 1.693, 9.565], [8.555, 8.138, 10.345], [0.656, 5.724, 16.438], [5.453, 9.629, 19.607], [7.171, 0.895, 17.505], [1.339, 7.256, 22.23], [10.163, 6.673, 14.921], [9.267, 9.498, 16.713], [8.338, 5.891, 23.706], [10.089, 4.591, 23.334], [4.841, 2.007, 22.233], [4.841, 5.888, 23.702], [9.925, 5.558, 19.698], [8.58, 7.114, 20.061], [0.544, 10.38, 16.194], [3.579, 8.523, 15.416], [6.587, 9.84, 23.332], [6.591, 4.595, 23.333], [4.405, 1.947, 16.068], [6.621, 0.678, 19.458], [6.587, 8.367, 21.94], [1.113, 1.731, 20.07], [1.338, 2.005, 22.234], [1.225, 6.857, 20.163], [1.337, 8.696, 23.755], [8.337, 0.638, 23.709], [5.059, 8.288, 18.262], [8.779, 8.373, 18.471], [10.087, 9.842, 23.333], [3.09, 3.117, 21.948], [10.089, 3.117, 21.946], [8.336, 8.697, 23.752], [4.842, 3.448, 23.759], [4.426, 7.222, 16.606], [2.13, 6.118, 17.734], [0.543, 1.583, 14.999], [4.94, 5.447, 19.437], [4.835, 0.638, 23.705], [10.089, 8.367, 21.943], [3.089, 8.368, 21.943], [4.361, 9.873, 17.105], [8.338, 7.255, 22.227], [1.356, 2.781, 18.404], [3.081, 3.735, 18.337], [4.838, 7.256, 22.228], [3.09, 4.591, 23.335], [1.086, 4.343, 19.779], [1.339, 5.887, 23.703], [8.277, 9.854, 19.662], [6.373, 4.087, 19.595], [8.323, 1.854, 20.072], [8.124, 8.074, 14.221], [2.889, 5.413, 19.555], [0.249, 9.364, 18.986], [8.34, 3.448, 23.759], [8.4, 4.384, 19.399], [10.086, 5.839, 21.747], [1.708, 8.678, 16.627], [8.339, 2.005, 22.234], [5.431, 2.298, 19.932], [1.338, 3.445, 23.762], [3.081, 0.59, 21.748], [7.219, 0.71, 14.237], [3.089, 5.84, 21.748], [10.084, 0.589, 21.749], [1.632, 7.996, 18.541], [4.838, 8.696, 23.756], [6.586, 0.59, 21.748], [9.932, 0.606, 19.676], [3.467, 7.65, 19.296], [1.336, 0.637, 23.707], [6.59, 5.84, 21.745], [6.591, 3.118, 21.945], [3.087, 9.843, 23.333], [7.241, 2.107, 11.951], [10.179, 6.844, 17.97], [4.773, 0.967, 13.856], [6.555, 3.84, 17.645], [9.509, 2.609, 10.61], [2.084, 8.844, 11.712], [8.391, 2.748, 17.206], [10.172, 7.818, 12.489], [10.174, 1.431, 17.794], [2.866, 0.001, 15.186], [6.99, 8.151, 17.56], [4.379, 5.466, 14.051], [5.257, 9.052, 14.475], [4.474, 4.492, 16.475], [5.664, 7.06, 12.764], [8.499, 5.223, 13.633], [7.207, 9.578, 15.766]]}, "structure_after_r2SCAN": {"cell_angstrom": [10.5, 10.5, 29.0], "elements": "O O O O O O O O O O Si O O Si O Si O Si Si Si O O Si O Si Si O O O O O O O O O Si Si Si Si O O O O Si Si Si Si O O O O O O Si O Si Si Si O Si Si O O O Si O O O O O O O Hf O O Hf O O O Hf Hf O Hf O Hf Hf Hf Hf O Hf O O Hf O O O Hf Hf Hf O O O O O O O O O O O O Hf Hf O Hf Hf O O O Hf O O Hf O O O O O Hf O O O O O O Hf O O Hf O O O O Hf O O Sr O Sr Sr Ho O O O O O O Sr Sr Sr Ho", "tags": "00000010100110011001011100111000000101111111001101010010101110101011111111121122221111221121212211222221111222121122121111112121212212212211222211111111111111111", "positions_angstrom": [[5.554, 1.892, 6.214], [6.562, 4.452, 5.706], [10.26, 9.547, 7.651], [0.335, 1.472, 8.77], [4.855, 10.169, 7.578], [3.696, 0.195, 5.238], [9.573, 1.395, 12.707], [0.95, 10.071, 5.325], [2.209, 5.414, 12.322], [6.982, 8.707, 7.679], [5.445, 3.518, 6.508], [2.804, 7.444, 13.778], [3.691, 0.46, 11.703], [2.313, 3.588, 6.142], [0.058, 5.784, 7.917], [4.28, 6.527, 9.644], [2.365, 0.992, 17.164], [0.138, 5.9, 6.302], [1.889, 1.726, 8.374], [3.0, 5.816, 13.724], [4.656, 7.613, 8.484], [0.959, 4.384, 10.24], [3.699, 0.704, 16.296], [7.432, 3.667, 9.991], [2.177, 0.62, 5.698], [10.296, 10.442, 8.98], [4.976, 2.751, 11.011], [2.495, 2.815, 11.762], [7.874, 9.984, 11.83], [8.821, 9.131, 5.621], [3.919, 3.954, 6.05], [5.776, 3.847, 8.098], [0.394, 7.495, 5.953], [2.238, 0.575, 7.306], [6.264, 9.827, 5.438], [3.577, 1.861, 10.992], [7.304, 8.705, 6.066], [9.872, 8.048, 13.977], [1.165, 5.758, 9.254], [0.184, 4.023, 17.059], [8.695, 0.18, 9.423], [9.032, 5.666, 11.173], [4.033, 7.264, 11.023], [1.533, 4.087, 11.801], [7.601, 5.665, 6.148], [6.919, 4.729, 8.902], [7.847, 9.54, 10.273], [2.217, 5.006, 14.9], [7.612, 5.646, 7.771], [5.738, 5.653, 9.738], [9.173, 5.46, 5.702], [0.283, 9.353, 14.218], [2.057, 3.175, 7.689], [10.387, 9.056, 6.109], [0.648, 9.893, 10.168], [5.102, 0.3, 6.094], [6.454, 3.322, 11.38], [5.566, 8.991, 8.444], [0.59, 7.011, 10.1], [9.668, 7.101, 10.953], [8.044, 0.827, 12.713], [7.103, 7.134, 5.611], [6.65, 4.473, 12.418], [1.957, 2.213, 5.276], [10.22, 2.392, 13.896], [1.336, 4.87, 5.792], [6.244, 9.45, 9.878], [9.099, 3.174, 14.752], [0.258, 3.576, 12.74], [2.8, 5.874, 9.065], [2.999, 1.694, 9.499], [8.58, 8.099, 10.208], [0.85, 5.657, 16.219], [5.618, 9.59, 19.367], [7.355, 0.848, 17.263], [1.544, 7.192, 21.956], [10.327, 6.655, 14.757], [9.422, 9.446, 16.448], [8.544, 5.826, 23.432], [10.294, 4.527, 23.06], [5.046, 1.943, 21.959], [5.046, 5.823, 23.428], [10.129, 5.497, 19.439], [8.779, 7.043, 19.791], [0.702, 10.354, 16.01], [3.761, 8.504, 15.215], [6.792, 9.776, 23.058], [6.797, 4.53, 23.059], [4.583, 1.926, 15.808], [6.81, 0.623, 19.216], [6.792, 8.303, 21.666], [1.316, 1.665, 19.798], [1.543, 1.941, 21.96], [1.418, 6.804, 19.888], [1.543, 8.632, 23.481], [8.542, 0.574, 23.435], [5.252, 8.25, 18.035], [8.972, 8.314, 18.23], [10.292, 9.777, 23.059], [3.295, 3.052, 21.674], [10.294, 3.053, 21.672], [8.541, 8.632, 23.478], [5.047, 3.383, 23.485], [4.626, 7.196, 16.369], [2.33, 6.088, 17.469], [0.708, 1.552, 14.785], [5.136, 5.391, 19.211], [5.04, 0.574, 23.431], [10.294, 8.303, 21.669], [3.294, 8.304, 21.669], [4.556, 9.853, 16.858], [8.543, 7.191, 21.953], [1.551, 2.738, 18.157], [3.272, 3.691, 18.072], [5.043, 7.191, 21.954], [3.295, 4.527, 23.061], [1.294, 4.291, 19.53], [1.545, 5.822, 23.429], [8.469, 9.798, 19.406], [6.578, 4.044, 19.393], [8.522, 1.81, 19.774], [8.252, 8.056, 14.124], [3.09, 5.368, 19.303], [0.436, 9.333, 18.675], [8.545, 3.384, 23.485], [8.613, 4.315, 19.106], [10.291, 5.774, 21.473], [1.906, 8.671, 16.391], [8.544, 1.94, 21.96], [5.628, 2.25, 19.673], [1.543, 3.381, 23.488], [3.286, 0.525, 21.474], [7.417, 0.705, 14.146], [3.294, 5.776, 21.474], [10.29, 0.525, 21.475], [1.831, 7.952, 18.288], [5.044, 8.631, 23.482], [6.791, 0.525, 21.474], [10.127, 0.549, 19.42], [3.662, 7.594, 19.041], [1.541, 0.572, 23.433], [6.796, 5.775, 21.471], [6.797, 3.054, 21.671], [3.292, 9.778, 23.059], [7.286, 1.968, 11.799], [10.385, 6.802, 17.713], [4.99, 0.917, 13.645], [6.722, 3.786, 17.446], [9.547, 2.713, 10.541], [2.077, 8.909, 11.787], [8.574, 2.726, 17.068], [10.191, 7.745, 12.355], [10.36, 1.375, 17.533], [3.063, -0.018, 14.93], [7.178, 8.095, 17.342], [4.544, 5.478, 13.821], [5.425, 9.028, 14.227], [4.675, 4.431, 16.25], [5.842, 7.104, 12.614], [8.656, 5.222, 13.527], [7.348, 9.566, 15.625]]}, "notes_on_the_results": {"known_limit": "Where our DFT code holds a lanthanide's 4f shell in the core, it uses pslibrary's PAW files with an added f projector. That projector was set by agreement with VASP, so a repeat in VASP isn't wholly independent. "}, "run_times": ["melt and quench of 2 cells with the learned potential PET-MAD, 64 runs (161 atoms): 2,515 to 6,656 s each on 4 vCPUs (AMD EPYC, Intel Xeon).", "r²SCAN relaxation in our DFT code, 128 runs (161 atoms): 128 to 1,848 s each on 16 vCPUs (AMD EPYC, Intel Xeon).", "HSE06 single point in our DFT code, 4 runs (161 atoms): 502 to 836 s each on 16 vCPUs (AMD EPYC, Intel Xeon)."]}